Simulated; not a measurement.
{"formula": "RbDyO2", "space_group": "R-3m", "property": "point defect", "of": {"defect": "Mn on Dy's site"}, "method": {"name": "DD-RSH-CAM supercell at one k-point, with the atoms held where r²SCAN left them after a search in PBEsol, and corrected for its size", "program": "VASP 6.6.1, with our DFT code for the band gap and the permittivities, and pydefect 0.10.1 for the correction", "known_error": "Only four levels of V to Ni in semiconductors were checked, which were 0.5 eV from measured ones on average and up to 1.2."}, "notes": ["Charges from +4 to −2 were calculated, in a supercell of 48 atoms whose images lie 9.7 Å apart. There, at one mean-value k-point, away from Γ, VASP relaxed 41 defect structures with PBEsol, and then, with r²SCAN, the best at each charge that the defect held. A relaxation stops, often at its first step in the second functional, once it is predicted to gain under 4 meV more in the first or 8 meV in the second, and that gain is counted. One that runs out of steps may have up to 50 meV left. The size correction (after Kumagai and Oba) uses a static permittivity of 10.0 to 17.0 by axis.", "The remaining notes are on the crystal's structure and ground state.", "Dy is calculated as trivalent, with its 4f electrons held in the core, so their moment and levels are left out. Its PAW file is pslibrary's, regenerated with an added f projector that was set by agreement with VASP.", "The gap in r²SCAN is usually too narrow, but the 4f levels that are left out, above all Pr's and Tb's, can really lie inside a wide gap, and make the real one narrower still."], "caution": "Some of these results are doubtful; see the notes after them.", "values": {"stable_charges": null, "transition_levels": null}, "structure": {"cell": {"a": 3.478, "c": 19.527}, "sites": [["Rb", "3a", 0, 0, 0], ["Dy", "3b", 0, 0, 0.5], ["O", "6c", 0, 0, 0.2253]], "relaxed_in": "r²SCAN", "starting_structure": "a measured one from the Crystallography Open Database"}, "ground_state": {"method": "r²SCAN", "program": "our DFT code", "energy_above_hull_meV_per_atom": 0, "magnetic_order_without_4f_moments": "none"}, "notes_on_the_results": {"notes": ["VASP then ran DD-RSH-CAM on six of the defect's structures and on the perfect cell, with the atoms held. Those are the states that were stable in r²SCAN or might become so, with any other spin that lay lowest in PBEsol but that neither of the two could hold, and the hybrid hasn't tested any other charge. The valence-band top is the perfect cell's highest level, moved by r²SCAN's step from its k-point to the true top, and the gap of 6.7 eV is DD-RSH-CAM's by our DFT code. The 4f electrons of Dy are held in the core, so any band edge, level or trapping that they would bring is left out. DD-RSH-CAM's share of exact exchange falls from 100% at short range to 29% at long range, which is the inverse of the crystal's electronic permittivity, and is half way between at 0.3 Å.", "Its levels in DD-RSH-CAM aren't settled, since not every run finished soundly.", "Counting from the valence-band top, the study from r²SCAN's energies, in HSE06's gap of 5.1 eV, has (+3/+2) at 0.36 eV; (+2/+1) at 0.41 eV; (+1/0) at 2.31 eV; (0/−1) at 2.93 eV. That puts (+3/+2) 4.72 eV, (+2/+1) 4.67 eV, (+1/0) 2.77 eV and (0/−1) 2.15 eV below HSE06's conduction-band bottom.", "These further numbers aren't settled. By DD-RSH-CAM's own states, at +3, +2, +1, 0 and −1, (+3/+1) lies 1.27 eV above the valence-band top, (+1/0) lies 1.95 eV above the valence-band top and (0/−1) lies 2.96 eV above the valence-band top.", "Another form of this crystal is 2 meV per atom lower, so this one may be unstable to a distortion that this supercell can't hold."]}, "run_times": {"this_property": ["Our DFT code, r²SCAN DFPT permittivity and Born charges with their ground state (4 atoms, 196 k-points, 256-point k-mesh for the field's response in a reduced basis, 672-point k-mesh for the sum of the electric susceptibility): 94 s on 4 vCPUs (AMD EPYC).", "Our DFT code, RPA@r²SCAN dielectric matrix at one q-point with its ground state (4 atoms, 16 k-points, 612 empty bands, 150 eV screening cutoff): 4 s on 4 vCPUs (Intel Xeon).", "Our DFT code, DD-RSH-CAM single point (4 atoms, 81 k-points): 8 s on 16 vCPUs (Intel Xeon).", "Our DFT code, DD-RSH-CAM's screened stand-in single point with band energies (4 atoms, 81 k-points, bands at 2 k-points): 13 s on 16 vCPUs (AMD EPYC).", "Our DFT code, r²SCAN single point (4 atoms, 196 k-points): 5 s on 4 vCPUs (AMD EPYC).", "Our DFT code, HSE06 single point with band energies (4 atoms, 81 k-points, bands at 2 k-points): 19 s on 16 vCPUs (AMD EPYC).", "Our DFT code, r²SCAN single point with band energies (4 atoms, 432 k-points, bands at 4 k-points): 7 s on 4 vCPUs (AMD EPYC).", "Our DFT code, r²SCAN DFPT Γ-point phonons, permittivity and Born charges with their ground state (4 atoms, 196 k-points, 256-point k-mesh for the field's response in a reduced basis, 672-point k-mesh for the sum of the electric susceptibility): 99 s on 4 vCPUs (Intel Xeon 6975P-C).", "pydefect, finite-size charge corrections, 47 runs: 1 to 4 s each on 4 vCPUs, summing to 2.0 min.", "Its runs, timed or not, include those on the perfect crystal, and the semilocal search for the defect's structures."]}}